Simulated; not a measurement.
{"formula": "TaNb4V", "space_group": "P-3m1", "property": "electric field gradients and quadrupole couplings", "method": {"name": "r²SCAN", "program": "dft", "known_error": "In our tests on 74 crystals, none a known magnet or with a U, 83 quadrupole couplings lay typically 10% from the measured ones, but small ones can be far off, and in four salts with nearly degenerate d orbitals Fe's Mössbauer splittings were mostly 1.6 to 3 times too large."}, "notes": ["Spin–orbit coupling is left out, which can move the gradients at and beside Ta. In our tests it moved some heavy elements' by next to nothing, and Bi's in Bi₂Se₃ by over half.", "The gradients are those of the magnetic state, whose order, uneven filling of the orbitals or slight distortion can give a site a gradient or an asymmetry that the structure's symmetry forbids.", "The remaining notes are on the crystal's structure and ground state.", "r²SCAN can give a metal moments that are too large, or that the real one lacks, and can choose the wrong order."], "caution": "Some of these results are doubtful; see the notes after them.", "structure": {"cell": {"a": 4.621, "c": 5.672}, "sites": [["Ta", "1a", 0, 0, 0], ["Nb", "2d", "1/3", "2/3", 0.1769], ["Nb", "2d", "1/3", "2/3", 0.6718], ["V", "1b", 0, 0, 0.5]], "relaxed_in": "r²SCAN", "starting_structure": "a calculated one from the Alexandria database"}, "values": {"sites": null}, "ground_state": {"method": "r²SCAN", "program": "dft", "energy_above_hull_meV_per_atom": 53, "magnetic_order": "ferromagnetic"}, "notes_on_the_results": {"notes": ["The gradients are for atoms at rest. Vzz is the tensor's principal value of largest size, in 10²¹ V/m², and η its asymmetry. C_Q is the size of eQVzz/h, for ⁹³Nb, which has spin 9/2 and Q = −320 mb (Stone, IAEA, INDC(NDS)-0833, 2021). A site's number counts its element's sites in the structure's order. None is given as a value, since a gradient at Nb didn't settle.", "The gradient at Nb1 didn't settle, since its Vzz of about +0.01 changes by 0.05 on a coarser mesh of k-points.", "The gradient at Nb2 didn't settle, since its Vzz of about −0.02 changes by 0.04 on a coarser mesh of k-points.", "Vzz at other sites: Ta −1.53, V −0.56.", "At another element's site that isn't called unsure, a coarser mesh of k-points may change the gradient by up to a quarter, or by 0.04 × 10²¹ V/m² where it is small."]}, "run_times": {"this_property": ["r²SCAN single point with electric field gradients, 2 runs (6 atoms, spin-polarised): 18 s (2,112 k-points) and 60 s (3,888 k-points) on 16 vCPUs."]}}